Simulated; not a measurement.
{"formula": "CaCuSb", "space_group": "P6_3/mmc", "property": "point defect", "of": {"defect": "Ca vacancy"}, "method": {"name": "HSE06 supercell at one k-point, with the atoms held where r²SCAN left them after a search in PBEsol, and corrected for its size", "program": "VASP 6.6.1, with our DFT code for the band gap and the permittivities, and pydefect 0.10.1 for the correction", "known_error": "This sort of defect wasn't checked systematically, but donors' levels deeper than 0.1 eV were 0.3 eV from measured ones on average, and anion vacancies' 0.5 eV; those tests had no host whose gap r²SCAN closes."}, "notes": ["Charges from +2 to −2 were calculated, in a supercell of 48 atoms whose images lie 11.3 Å apart. There, at one mean-value k-point, away from Γ, VASP relaxed nine defect structures with PBEsol, and then, with r²SCAN, the best at each charge that the defect held. A relaxation stops, often at its first step in the second functional, once it is predicted to gain under 4 meV more in the first or 8 meV in the second, and that gain is counted. One that runs out of steps may have up to 50 meV left. The size correction (after Kumagai and Oba) uses a static permittivity of 18 to 24 by axis, from our DFT code's perturbation theory with r²SCAN. That functional gives this crystal next to no gap, so the permittivity is a rough one, from a coarse k-mesh that avoids the points of high symmetry, and with the response to a field in HSE06.", "At a charge of 0 or above, the vacancy's holes can bond the anions around it in many ways. So further starting structures brought those anions together, or moved one towards the empty site. The most promising new structures, if any, were also relaxed in r²SCAN, and count where it finds them clearly lower. A still lower one isn't ruled out.", "A shallow level's depth isn't the hybrid's own, since the model takes its mass and permittivity from the study in r²SCAN."], "caution": "Some of these results are doubtful; see the notes after them.", "values": {"host_band_gap_eV": 0.29, "stable_charges": [0, -1, -2], "transition_levels": [{"charges": "0/-1", "above_valence_band_eV": 0.0, "below_conduction_band_eV": 0.29, "kind": "shallow acceptor"}, {"charges": "-1/-2", "above_valence_band_eV": 0.02, "below_conduction_band_eV": 0.27, "kind": "shallow acceptor"}]}, "structure": {"cell": {"a": 4.432, "c": 8.241}, "sites": [["Ca", "2a", 0, 0, 0], ["Cu", "2c", "1/3", "2/3", 0.25], ["Sb", "2d", "1/3", "2/3", 0.75]], "relaxed_in": "r²SCAN", "starting_structure": "a measured one from the Crystallography Open Database"}, "ground_state": {"method": "r²SCAN", "program": "our DFT code", "energy_above_hull_meV_per_atom": 0, "magnetic_order": "none"}, "notes_on_the_results": {"notes": ["VASP then ran HSE06 on two of the defect's structures and on the perfect cell, with the atoms held. Those are the states that were stable in r²SCAN or might become so, and the hybrid hasn't tested any other charge. The valence-band top is the perfect cell's highest level, moved by r²SCAN's step from its k-point to the true top, and the gap of 0.3 eV is HSE06's by our DFT code. Spin–orbit coupling is left out, and may narrow that gap by up to a few tenths of an eV.", "As the Fermi level rises through the gap, the defect's charge goes from 0 to −1, then −2. (0/−1) is shallow: no deeper state of its hole was found, and a hydrogen-like model with a calculated band mass of 0.17 free-electron masses binds it by under 0.01 eV. (−1/−2) is shallow: no deeper state of its hole was found, and a hydrogen-like model with a calculated band mass of 0.17 free-electron masses binds it by roughly 0.024 eV. No positive state was found to be stable in the gap.", "Counting from the valence-band top, the study from r²SCAN's energies, in the same gap, has (0/−1) shallow, under 0.01 eV from the valence-band top by a hydrogen-like model; (−1/−2) shallow, about 0.024 eV from the valence-band top by a hydrogen-like model.", "At a charge of −2, its 6 nearest Cu (at first 3.29 Å away) move by under 0.05 Å on average, and its 6 nearest Sb (at first 3.29 Å away) move by under 0.05 Å on average.", "In HSE06 some of the charge is in a band at a charge of −1, so that state is left out.", "These further numbers aren't settled. A state at a charge of −1 isn't counted, since some of the charge is in a band. If it is counted, then by HSE06's own states, at −1 and −2, (−1/−2) lies 0.25 eV inside the valence band. The energy of so spread a hole depends on the cell. At its one k-point, the perfect crystal's highest filled level lies 0.68 eV below the valence-band top, and the hole gains up to 0.12 eV by exchange with itself.", "With so narrow a gap in r²SCAN the bands are far from parabolic, so the band mass is rough, and so is a shallow level's depth.", "In r²SCAN the crystal's bands meet or nearly do, so its step to the valence-band top is rough.", "The remaining notes are on the crystal's structure and ground state.", "The ground state's bands, in r²SCAN, touch or overlap only slightly, and that functional can close a real gap.", "Spin–orbit coupling takes the ground state's density of states at the Fermi level from 0.02 to 0.06 per eV per atom."]}, "run_times": {"this_property": ["Our DFT code, r²SCAN single point (6 atoms, 75 k-points): 5 s on 4 vCPUs (AMD EPYC).", "Our DFT code, HSE06 single point with band energies (6 atoms, 144 k-points, bands at 1 k-point): 30 s on 16 vCPUs (AMD EPYC).", "Our DFT code, r²SCAN single point with band energies (6 atoms, 196 k-points, bands at 4 k-points): 7 s on 4 vCPUs (AMD EPYC).", "Our DFT code, r²SCAN DFPT permittivity and Born charges with their ground state, stopped by an error (6 atoms, 75 k-points): 61 s on 16 vCPUs (AMD EPYC).", "Our DFT code, HSE06 DFPT permittivity and Born charges with their ground state (6 atoms, 75 k-points): 12 min on 16 vCPUs (AMD EPYC).", "Our DFT code, r²SCAN DFPT Γ-point phonons with their ground state (6 atoms, 75 k-points): 8.6 min on 4 vCPUs (AMD EPYC).", "pydefect, finite-size charge corrections, 7 runs: 2 to 4 s each on 4 vCPUs, summing to 16 s.", "Its runs, timed or not, include those on the perfect crystal, and the semilocal search for the defect's structures."]}}